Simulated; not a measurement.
{"material": "amorphous SiO₂/largely crystalline HfO₂ with an oxide layer of 50% Ca and 50% Ga", "family": "dipole layers between amorphous silica and largely crystalline hafnia", "design": {"dopant": "Ca", "codopant": "Ga", "share": 50}, "added_cations_1e14_per_cm2": {"Ca": 3.63, "Ga": 3.63}, "method": "Learned potentials made this structure. NEP89 quenched the two films, and PET-MAD relaxed them, and then, with every mass set to 25 u, melted the middle of the stack at 5000 K, held it at 3200 K for 4.5 ps, cooled it to 1400 K in 9 ps and then to 100 K, and relaxed it. r²SCAN at 500 eV (PAW, Γ point, dipole correction) then relaxed it for up to 12 steps, towards 0.12 eV/Å. Atoms tagged 0 stayed where the potentials put them, and those tagged 2 moved as one body. The undoped stacks' and crystalline oxides' values were calculated beforehand in the DFT code, with the same PAW files. A threshold shift is the vacuum step of a blank, which is the same stack with a layer of HfO₂, less this stack's.", "check_against_measurements": "This method missed its check: for six elements, differences between mean shifts were 0.32 V off, where 0.25 was allowed and predicting no change gives 0.44. That supports a large change's direction, and not its size. The other quantities are unchecked. No measured shift was compared for Ca. No measured shift was compared for Ga.", "limits": "There is no silicon channel, gate metal or fixed charge, and the layer was put at the interface by hand. The potentials have no explicit long-range electrostatics. PET-MAD's energies favour large dipoles more than r²SCAN's do, so it probably exaggerates differences between layers. The slab's free faces can set its gap. The melt's height is fixed by an assumed volume for each oxide, which the added thickness mostly repeats.", "note": "This is one small glass. Its step scatters from glass to glass by 0.6 to 1.2 V, depending on the layer, so only the mean of many is a prediction. A state's shares are as the DFT code divides it among the atoms, and another division would give other shares.", "zero_of_the_shifts": "The blank only adds HfO₂ to HfO₂, which should shift nothing, yet its vacuum step lies 0.26 ± 0.05 V from that of the stack with no layer, for an unknown cause. So the zero of these shifts is unsure by about that much, and those from the blank were mostly more negative than the measured ones.", "threshold_shift_of_all_cells_V": {"mean": -0.454, "standard_error": 0.081, "cells": 127, "mean_from_the_stack_with_no_layer": -0.193}, "r2SCAN": {"vacuum_step_hafnia_less_silica_eV": -1.067, "slab_gap_eV": 4.107, "highest_filled_state_shares": {"O": 0.95, "Si": 0.0, "Hf": 0.04, "Ga": 0.0, "Ca": 0.0}, "lowest_empty_state_shares": {"O": 0.58, "Si": 0.03, "Hf": 0.07, "Ga": 0.27, "Ca": 0.06}, "threshold_shift_V": -0.724, "largest_force_left_eV_per_angstrom": 0.105, "dopants": {"Ca": {"effective_coordination_number": 5.4, "oxygen_bond_angstrom": 2.422, "share_of_its_oxygens_on_Si": 0.32, "share_of_its_oxygens_on_Hf": 0.68}, "Ga": {"effective_coordination_number": 3.85, "oxygen_bond_angstrom": 1.85, "share_of_its_oxygens_on_Si": 0.31, "share_of_its_oxygens_on_Hf": 0.54}}, "Si_O_Si_bridges": 45, "oxygens_on_one_Si": 6, "O_O_bonds": 0}, "structure_from_the_learned_potentials": {"cell_angstrom": [10.5, 10.5, 29.0], "elements": "O O Si O Si O Si O O O O Si O Si O O Si O O O O O O Si O O O O Si O O O Si Si Si O O Si O O Si O Si O O Si Si O O Si O Si Si O Si Si O O O O O O O O O O O Si O O Si Si Hf O O Hf O Hf Hf O O O O O O Hf O Hf O O O O O Hf Hf O Hf Hf O O Hf Hf O O Hf Hf Hf O O Hf O Hf O O O O O O Hf Hf O O O Hf O Hf O O O O O O O O O O O O Hf O O O Hf Hf Ga O O Ga Ca Ca Ca O O Ga O Ca O O Ga O O O", "tags": "111000110001001010101111110011110111101001001100010100001011100110110101222222112212222211212222122111211211212111222212121211211121111121121121111111111111111111", "positions_angstrom": [[7.288, 3.071, 10.793], [3.181, 5.635, 10.183], [0.501, 6.193, 10.908], [10.055, 2.446, 9.205], [4.059, 4.326, 6.255], [10.076, 6.903, 8.046], [3.18, 6.256, 11.677], [8.229, 1.849, 12.78], [9.13, 8.247, 6.168], [6.52, 6.773, 8.009], [8.006, 0.011, 6.1], [4.463, 8.713, 10.687], [5.602, 4.932, 6.189], [1.937, 6.441, 5.947], [1.109, 7.392, 10.003], [5.473, 0.71, 6.837], [4.852, 4.304, 13.446], [7.048, 4.171, 8.242], [7.365, 6.987, 12.762], [9.766, 10.467, 7.953], [8.904, 0.486, 10.471], [5.374, 7.739, 9.824], [3.669, 9.644, 9.622], [3.157, 0.673, 9.68], [5.009, 3.923, 9.838], [9.63, 6.64, 11.607], [3.003, 5.303, 5.409], [2.064, 6.485, 7.572], [8.879, 0.543, 12.076], [6.389, 3.798, 13.233], [2.255, 3.281, 9.598], [4.283, 5.601, 12.642], [3.913, 1.186, 6.681], [7.999, 6.711, 11.33], [6.624, 4.182, 9.824], [5.435, 9.564, 11.591], [1.589, 6.021, 12.15], [9.46, 9.825, 6.463], [7.166, 5.54, 10.554], [7.665, 1.368, 8.294], [1.809, 9.397, 6.204], [7.959, 7.898, 10.176], [6.841, 5.403, 7.186], [6.835, 9.361, 8.213], [8.122, 9.872, 12.885], [0.685, 3.256, 10.081], [6.793, 7.977, 9.068], [0.389, 10.054, 5.679], [3.007, 0.001, 5.972], [4.059, 1.51, 12.488], [3.948, 2.685, 5.962], [3.514, 4.307, 9.325], [1.074, 7.456, 8.407], [0.328, 6.162, 5.642], [9.141, 1.09, 8.969], [9.542, 6.713, 6.52], [5.238, 0.875, 13.438], [3.537, 4.511, 7.735], [4.084, 1.399, 10.839], [3.95, 3.085, 12.858], [0.244, 4.813, 10.118], [3.166, 1.264, 8.127], [1.465, 8.93, 7.767], [0.736, 2.632, 11.596], [3.439, 7.84, 11.603], [2.218, 7.992, 5.442], [10.466, 0.366, 12.584], [7.736, 3.359, 12.363], [8.254, 5.712, 6.406], [1.65, 0.594, 10.362], [6.946, 0.243, 7.343], [1.251, 1.105, 11.869], [9.794, 8.85, 23.154], [2.791, 2.352, 21.585], [8.04, 4.756, 23.581], [8.043, 0.942, 22.066], [9.789, 2.355, 21.582], [4.542, 0.942, 22.069], [2.943, 4.562, 16.207], [8.042, 1.476, 19.828], [2.791, 7.6, 21.569], [1.042, 9.994, 23.586], [9.92, 6.505, 17.824], [8.046, 9.999, 23.586], [9.793, 5.073, 21.766], [6.293, 8.851, 23.158], [6.291, 10.327, 21.776], [1.044, 6.188, 22.049], [4.679, 4.609, 15.033], [6.126, 1.181, 18.04], [4.539, 9.998, 23.591], [2.787, 9.022, 17.894], [9.798, 7.601, 21.566], [2.793, 3.606, 23.167], [6.292, 3.609, 23.162], [8.04, 2.313, 23.538], [2.743, 2.587, 19.434], [9.791, 3.607, 23.164], [9.794, 10.327, 21.77], [9.642, 7.833, 14.733], [4.451, 10.323, 18.388], [7.949, 5.402, 17.569], [4.544, 2.311, 23.542], [4.386, 3.628, 19.13], [6.242, 7.649, 19.408], [1.042, 0.941, 22.064], [9.903, 2.433, 19.501], [1.059, 6.414, 19.967], [1.042, 7.552, 23.524], [9.686, 7.844, 19.41], [1.043, 4.75, 23.582], [0.802, 5.065, 18.521], [1.972, 3.605, 17.691], [8.015, 9.04, 19.557], [6.292, 5.074, 21.761], [8.045, 7.558, 23.52], [6.288, 2.353, 21.582], [2.794, 5.071, 21.768], [2.865, 7.585, 19.399], [8.043, 6.191, 22.047], [4.53, 6.457, 19.924], [4.544, 4.755, 23.582], [8.067, 6.421, 19.843], [2.792, 8.849, 23.156], [1.04, 1.12, 19.88], [8.062, 0.043, 18.165], [1.038, 2.308, 23.539], [4.54, 8.901, 19.745], [2.774, 1.081, 17.976], [9.794, 9.172, 17.67], [6.294, 7.604, 21.568], [1.278, 10.387, 16.01], [1.051, 3.681, 19.986], [4.546, 0.11, 16.172], [3.339, 2.584, 15.651], [0.974, 8.858, 19.615], [4.546, 7.557, 23.52], [6.416, 6.558, 17.792], [6.077, 2.654, 19.384], [2.792, 10.325, 21.773], [6.882, 3.697, 17.846], [4.458, 1.195, 19.957], [4.543, 6.19, 22.047], [1.016, 10.291, 18.204], [2.799, 0.911, 16.003], [2.533, 0.924, 12.86], [6.188, 9.172, 17.806], [6.287, 9.804, 13.109], [5.732, 2.362, 15.916], [0.865, 7.524, 16.29], [10.188, 5.575, 13.871], [6.384, 8.589, 14.585], [7.692, 0.186, 16.099], [7.861, 7.272, 14.516], [9.499, 4.043, 18.392], [9.651, 10.075, 14.963], [8.068, 5.767, 15.606], [9.83, 1.141, 17.957], [6.139, 9.647, 16.029], [8.899, 4.355, 12.676], [2.424, 6.223, 17.711], [1.464, 5.38, 15.306]]}, "structure_after_r2SCAN": {"cell_angstrom": [10.5, 10.5, 29.0], "elements": "O O Si O Si O Si O O O O Si O Si O O Si O O O O O O Si O O O O Si O O O Si Si Si O O Si O O Si O Si O O Si Si O O Si O Si Si O Si Si O O O O O O O O O O O Si O O Si Si Hf O O Hf O Hf Hf O O O O O O Hf O Hf O O O O O Hf Hf O Hf Hf O O Hf Hf O O Hf Hf Hf O O Hf O Hf O O O O O O Hf Hf O O O Hf O Hf O O O O O O O O O O O O Hf O O O Hf Hf Ga O O Ga Ca Ca Ca O O Ga O Ca O O Ga O O O", "tags": "111000110001001010101111110011110111101001001100010100001011100110110101222222112212222211212222122111211211212111222212121211211121111121121121111111111111111111", "positions_angstrom": [[7.201, 3.036, 10.796], [3.19, 5.682, 10.145], [0.48, 6.209, 10.929], [10.055, 2.446, 9.205], [4.059, 4.326, 6.255], [10.076, 6.903, 8.046], [3.171, 6.292, 11.645], [8.159, 1.814, 12.775], [9.13, 8.247, 6.168], [6.52, 6.773, 8.009], [8.006, 0.011, 6.1], [4.442, 8.733, 10.635], [5.602, 4.932, 6.189], [1.937, 6.441, 5.947], [1.073, 7.409, 10.004], [5.473, 0.71, 6.837], [4.739, 4.309, 13.405], [7.048, 4.171, 8.242], [7.221, 7.018, 12.626], [9.766, 10.467, 7.953], [8.866, 0.479, 10.446], [5.384, 7.736, 9.835], [3.61, 9.613, 9.559], [3.097, 0.64, 9.648], [4.984, 3.927, 9.832], [9.596, 6.619, 11.636], [3.003, 5.303, 5.409], [2.064, 6.485, 7.572], [8.83, 0.53, 12.044], [6.271, 3.728, 13.25], [2.227, 3.316, 9.589], [4.286, 5.636, 12.599], [3.913, 1.186, 6.681], [7.981, 6.699, 11.276], [6.597, 4.166, 9.812], [5.399, 9.689, 11.447], [1.6, 6.046, 12.122], [9.46, 9.825, 6.463], [7.179, 5.518, 10.497], [7.665, 1.368, 8.294], [1.809, 9.397, 6.204], [7.993, 7.885, 10.128], [6.841, 5.403, 7.186], [6.835, 9.361, 8.213], [8.033, 9.852, 12.805], [0.665, 3.281, 10.082], [6.793, 7.977, 9.068], [0.389, 10.054, 5.679], [3.007, 0.001, 5.972], [3.96, 1.537, 12.423], [3.948, 2.685, 5.962], [3.496, 4.327, 9.323], [1.074, 7.456, 8.407], [0.328, 6.162, 5.642], [9.141, 1.09, 8.969], [9.542, 6.713, 6.52], [5.136, 0.915, 13.386], [3.537, 4.511, 7.735], [4.003, 1.397, 10.791], [3.847, 3.115, 12.747], [0.214, 4.832, 10.13], [3.166, 1.264, 8.127], [1.465, 8.93, 7.767], [0.714, 2.631, 11.582], [3.445, 7.88, 11.596], [2.218, 7.992, 5.442], [10.402, 0.352, 12.534], [7.624, 3.315, 12.369], [8.254, 5.712, 6.406], [1.593, 0.57, 10.332], [6.946, 0.243, 7.343], [1.179, 1.089, 11.833], [9.117, 9.0, 22.815], [2.114, 2.503, 21.246], [7.362, 4.907, 23.242], [7.366, 1.093, 21.727], [9.112, 2.505, 21.243], [3.864, 1.093, 21.73], [2.658, 4.515, 16.174], [7.368, 1.613, 19.498], [2.114, 7.75, 21.23], [0.365, 10.145, 23.247], [9.365, 6.662, 17.501], [7.368, 10.149, 23.248], [9.116, 5.223, 21.427], [5.616, 9.002, 22.819], [5.614, 10.477, 21.438], [0.367, 6.338, 21.71], [4.461, 4.518, 14.985], [5.45, 1.29, 17.732], [3.862, 10.148, 23.252], [2.114, 9.055, 17.557], [9.12, 7.751, 21.227], [2.116, 3.756, 22.828], [5.615, 3.759, 22.823], [7.363, 2.463, 23.199], [2.052, 2.682, 19.056], [9.114, 3.757, 22.825], [9.117, 10.477, 21.431], [9.353, 7.84, 14.646], [3.79, 10.421, 18.069], [7.377, 5.532, 17.336], [3.867, 2.461, 23.203], [3.675, 3.687, 18.37], [5.601, 7.756, 19.065], [0.366, 1.092, 21.725], [9.236, 2.586, 19.156], [0.372, 6.569, 19.644], [0.365, 7.702, 23.186], [9.066, 7.974, 19.069], [0.366, 4.901, 23.243], [0.199, 5.2, 18.178], [1.238, 3.632, 17.325], [7.358, 9.154, 19.274], [5.615, 5.224, 21.422], [7.368, 7.708, 23.181], [5.611, 2.504, 21.243], [2.117, 5.221, 21.429], [2.223, 7.684, 19.106], [7.366, 6.342, 21.708], [3.903, 6.564, 19.6], [3.867, 4.905, 23.244], [7.422, 6.532, 19.478], [2.115, 8.999, 22.818], [0.377, 1.279, 19.526], [7.39, 0.163, 17.906], [0.361, 2.458, 23.2], [3.878, 9.028, 19.434], [2.114, 1.133, 17.649], [9.089, 9.34, 17.373], [5.617, 7.754, 21.229], [0.703, 10.459, 15.72], [0.412, 3.828, 19.656], [3.888, 0.027, 15.866], [2.882, 2.611, 15.423], [0.312, 9.026, 19.303], [3.869, 7.708, 23.181], [5.808, 6.694, 17.426], [5.378, 2.788, 19.027], [2.115, 10.476, 21.434], [6.342, 3.821, 17.668], [3.762, 1.377, 19.616], [3.866, 6.34, 21.708], [0.341, 10.425, 17.888], [2.227, 0.967, 15.657], [2.461, 0.917, 12.836], [5.551, 9.285, 17.538], [6.206, 9.868, 12.988], [5.35, 2.285, 15.579], [0.775, 7.679, 15.97], [9.906, 5.566, 13.944], [6.116, 8.604, 14.4], [7.005, 0.327, 15.836], [7.585, 7.297, 14.384], [8.907, 4.178, 18.036], [9.098, 10.076, 14.963], [7.66, 5.758, 15.383], [9.162, 1.284, 17.62], [5.526, 9.66, 15.745], [8.774, 4.329, 12.654], [1.93, 6.264, 17.571], [1.335, 5.499, 15.153]]}, "run_times": ["melt and quench of 2 cells with the learned potential PET-MAD, 64 runs (162 atoms): 1,924 to 5,153 s each on 4 vCPUs (AMD EPYC, Intel Xeon).", "r²SCAN relaxation, 127 runs (162 atoms): 104 to 951 s each on 16 vCPUs (AMD EPYC, Intel Xeon).", "HSE06 single point, 4 runs (162 atoms): 453 to 1,264 s each on 16 vCPUs (AMD EPYC, Intel Xeon)."]}